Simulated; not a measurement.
{"formula": "C10H12La2O16", "space_group": "P2_1/c", "property": "point defect", "of": {"defect": "F on O's site", "site": ["O", "4e", 0.3471, 0.2173, 0.555]}, "method": {"name": "r²SCAN+rVV10 supercell at one k-point, searched from several starting structures in PBEsol, corrected for its size, and set against HSE06's band edges", "program": "VASP 6.6.1, with our DFT code for the band edges and the permittivity, and pydefect 0.10.1 for the correction"}, "notes": ["Only the nearest neighbours are listed, so longer bonds may be left out.", "The remaining notes are on the crystal's structure and ground state.", "The gap in r²SCAN+rVV10 is typically 20 to 30% too narrow, by our tests."], "caution": "Some of these results are doubtful; see the notes after them.", "structure": {"cell": {"a": 6.924, "b": 17.333, "c": 6.827, "beta": 104.97}, "sites": [["La", "4e", 0.2351, 0.0817, 0.4212], ["H", "4e", -0.0012, 0.1904, 0.8073], ["H", "4e", 0.0622, 0.6998, 0.4581], ["H", "4e", 0.2951, 0.7168, 0.0109], ["H", "4e", 0.3613, 0.0982, 0.9194], ["H", "4e", 0.332, 0.6794, 0.2581], ["H", "4e", 0.4795, 0.5499, 0.6558], ["C", "4e", 0.0237, 0.2258, 0.9455], ["C", "4e", 0.0963, 0.5221, 0.4962], ["C", "4e", 0.2449, 0.2232, 0.0528], ["C", "4e", 0.2342, 0.5966, 0.0219], ["C", "4e", 0.2334, 0.6772, 0.1048], ["O", "4e", 0.0328, 0.6964, 0.1002], ["O", "4e", 0.0703, 0.5649, 0.9361], ["O", "4e", 0.083, 0.5703, 0.3577], ["O", "4e", 0.2519, 0.506, 0.6318], ["O", "4e", 0.309, 0.1588, 0.1301], ["O", "4e", 0.3471, 0.2173, 0.555], ["O", "4e", 0.3862, 0.0731, 0.8007], ["O", "4e", 0.3986, 0.5628, 0.0399]], "relaxed_in": "r²SCAN+rVV10", "starting_structure": "a measured one from the Crystallography Open Database"}, "values": {"stable_charges": null, "transition_levels": null, "formation_energy_with_fermi_level_at_valence_band_top_eV": null, "formation_energy_with_fermi_level_in_mid_gap_eV": null}, "ground_state": {"method": "r²SCAN+rVV10", "program": "our DFT code", "energy_above_hull_meV_per_atom": 126, "magnetic_order": "none"}, "notes_on_the_results": {"notes": ["Charges from +1 to −1 were calculated, in a supercell of 240 atoms whose images lie 10.9 Å apart. There, at one mean-value k-point, away from Γ, VASP relaxed 13 defect structures with PBEsol, and then, with r²SCAN+rVV10, the best at each charge that the defect held. A relaxation stops, often at its first step in the second functional, once it is predicted to gain under 4 meV more in the first or 8 meV in the second, and that gain is counted. One that runs out of steps may have up to 50 meV left. The size correction (after Kumagai and Oba) uses a static permittivity of 5.5 to 6.7 by axis. Of two sites it is on the one that is lowest at a charge of +1, by 1.55 eV in PBEsol. Its other charges were started only there, and on another site its levels may differ. Of the eight sites that O has, only three were calculated.", "The band edges are HSE06's, by our DFT code, 5.5 eV apart. Aligned by the mean electrostatic potential, HSE06's valence-band top lies 0.80 eV below r²SCAN+rVV10's, and its conduction-band bottom 0.58 eV above r²SCAN+rVV10's, whose gap is 4.16 eV with the supercell's settings. Unless it is said below, a deep level stays put while those edges move, so its depth changes by that edge's shift.", "The defect's levels aren't settled, since at a charge of 0 and −1 a run didn't finish or didn't settle.", "The study goes on without counting those runs of the defect, so none of the numbers below is settled. As the Fermi level rises through the gap, the defect's charge goes from +1 to 0, then −1. (+1/0) lies 3.52 eV above the valence-band top and 2.01 eV below the conduction-band bottom. (0/−1) lies 4.04 eV above the valence-band top and 1.49 eV below the conduction-band bottom. A missing state could only deepen the donor level.", "At a charge of +1, it has 1 C at 1.37 Å, where O had 1 C at 1.25 Å, and lies 0.3 Å off the site, and one H atom has moved 0.8 Å away from the defect's site. At a charge of 0, with one unpaired electron and 60% of the atoms' spin on one C, it has 1 C at 1.52 Å, where O had 1 C at 1.25 Å, and lies 0.3 Å off the site. At a charge of −1, it has 2 H at 2.18 to 2.56 Å and 1 La at 2.21 Å, where O had 1 C at 1.25 Å (of which 1 C is now 2.83 Å away), and lies 0.6 Å off the site, and 2 H atoms have moved 1.1 to 1.3 Å off their sites.", "Formation energy, not settled: 2.21 eV with the Fermi level in mid-gap (−0.56 eV at the valence-band top and 1.47 eV at the conduction-band bottom), with chemical potentials, counted from the elements at 0 K, of −3.67 eV for F and −2.08 eV for O, in equilibrium with elemental C, solid CO₂ from the Materials Project, solid H₂O from the Materials Project, solid La₂(CO₃)₃ from our own calculations and solid La(CO₃)F from the Materials Project. By these energies the crystal can't form from H₂ and O₂ at 1000 K and 1 bar (−0.71 eV for H and −1.10 eV for O), so, of the growths that its competing phases allow, the one that needs the least of those gases is taken, whether or not it is the best. Where the energy is below zero, the defect would form until it had moved the Fermi level. These energies put the crystal 126 meV per atom above its competing phases of other formulas, so it is taken as level with them, which narrows the chemical potentials' range or fixes them.", "At a charge of 0 the defect can capture a hole from the valence-band top, which frees 3.52 eV. Its luminescence isn't settled, since its levels aren't, so these numbers are only for information. The atoms then move, by 3.6 amu^½ Å in mass-weighted distance, and give 2.17 eV to phonons, so the emission peaks at 1.35 eV. Of that relaxation, 0.28 eV is the correction for the cell's size, mostly for the ions' polarisation beyond it. The motion and its forces are only those within the cell. By the forces that set off that motion, the phonons' mean energy is 100 meV, and so the Huang–Rhys factor is 22. That makes the band 1.10 eV wide at half its height in the cold, and 1.12 eV at 300 K. The two states' parabolas cross 0.21 eV up, which is the classical barrier to capture without light. Any error in HSE06's gap passes into these energies.", "At a charge of 0 and −1 at least one starting structure didn't settle, or rearranged the whole cell, and is left out. It didn't settle on every site, so a lower one may have been missed."], "on_the_method": {"known_error": "Twenty donors' levels were 0.15 eV from measured ones on average, but the seven deeper than 0.1 eV were 0.4 off and the worst 1.4; formation energies were 0.5 eV off for Schottky and Frenkel pairs, nearly all in halides, and a like calculation of neutral oxygen vacancies was 0.8 eV off."}}, "run_times": {"this_property": ["Our DFT code, r²SCAN single point, 2 runs (80 atoms): 10 s (12 k-points) and 21 s (60 k-points) on 16 vCPUs (AMD EPYC).", "Our DFT code, r²SCAN single point with band energies, 3 runs (80 atoms): from 16 s (12 k-points, bands at 12 k-points) to 27 s (12 k-points, bands at 42 k-points) on 16 vCPUs (AMD EPYC), summing to 61 s.", "Our DFT code, HSE06 single point with band energies (80 atoms, 10 k-points, bands at 1 k-point): 4.2 min on 32 vCPUs (AMD EPYC).", "Our DFT code, r²SCAN DFPT Γ-point phonons, permittivity and Born charges with their ground state (80 atoms, 12 k-points, further k-points of its own for the field's response): 5.2 min on 16 vCPUs (AMD EPYC).", "pydefect, finite-size charge corrections, 15 runs: 3 to 6 s each on 4 vCPUs, summing to 60 s.", "Its runs, timed or not, include those on the perfect crystal, and any on an element, but not those behind its hull of competing phases."]}}